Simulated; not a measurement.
{"formula": "Na3Gd(BO3)2", "space_group": "P2_1/c", "property": "magnetic ordering temperature, exchange couplings and magnons", "method": {"name": "r²SCAN fit to collinear orders' energies, with a classical Monte Carlo", "program": "The DFT code and UppASD 6.0.2", "known_error": "Our tests had too few crystals with such spins to give its error."}, "notes": ["These values belong to the calculated collinear order, which may well not be the real one, and another order would have others.", "The couplings are from the energies of collinear orders, with the relaxed crystal held. 14 runs were made, in cells of up to 96 atoms. The k-meshes have 12 to 24 points.", "The model leaves out anisotropy, which can hold a collinear order against a small gain.", "The Curie–Weiss temperature is much rougher than an ordering temperature, and can have the wrong sign where couplings compete.", "A coupling's neighbours are the number of such pairs that an atom of its first site has, on average.", "With the same couplings, quantum spins S would have mean-field and Curie–Weiss temperatures (S + 1)/S times as large as these classical ones.", "The model leaves out the spins' dipolar energy, which matters where they order at a few kelvin.", "The remaining notes are on the crystal's structure and ground state.", "The gap in r²SCAN is typically 20 to 30% too narrow, by our tests.", "r²SCAN can choose the wrong magnetic order, or give one to a crystal that really has none."], "caution": "Some of these results are doubtful; see the notes after them.", "structure": {"cell": {"a": 6.509, "b": 8.681, "c": 11.936, "beta": 122.56}, "sites": [["Na", "4e", 0.0779, 0.1846, 0.1034], ["Na", "4e", 0.0845, 0.0575, 0.3903], ["Na", "4e", 0.3284, 0.7332, 0.8453], ["Gd", "4e", 0.489, 0.6153, 0.6454], ["B", "4e", 0.0825, 0.1017, 0.8631], ["B", "4e", 0.3698, 0.5696, 0.1276], ["O", "4e", 0.1184, 0.6044, 0.629], ["O", "4e", 0.1247, 0.2165, 0.7978], ["O", "4e", 0.2511, 0.5187, 0.4157], ["O", "4e", 0.2881, 0.0788, 0.6184], ["O", "4e", 0.3213, 0.655, 0.0193], ["O", "4e", 0.4976, 0.6367, 0.2527]], "relaxed_in": "r²SCAN", "starting_structure": "a measured one from the Crystallography Open Database"}, "values": {"curie_temperature_K": null, "mean_field_temperature_K": null, "curie_weiss_temperature_K": 0.062, "model_keeps_the_order": false, "magnon_bandwidth_meV": null, "mean_spins_with_what_they_induce_μB": {"Gd": 7.0}, "chief_couplings": [{"pair": "Gd–Gd", "distance_Å": 4.08, "neighbours": 1, "J_meV": 0.07}, {"pair": "Gd–Gd", "distance_Å": 4.97, "neighbours": 2, "J_meV": -0.03}, {"pair": "Gd–Gd", "distance_Å": 5.73, "neighbours": 1, "J_meV": -0.01}, {"pair": "Gd–Gd", "distance_Å": 6.41, "neighbours": 2, "J_meV": 0.0}, {"pair": "Gd–Gd", "distance_Å": 6.45, "neighbours": 2, "J_meV": 0.0}, {"pair": "Gd–Gd", "distance_Å": 6.51, "neighbours": 2, "J_meV": 0.01}, {"pair": "Gd–Gd", "distance_Å": 7.17, "neighbours": 2, "J_meV": 0.0}]}, "ground_state": {"method": "r²SCAN", "program": "dft", "energy_above_hull_meV_per_atom": 0, "magnetic_order": "ferromagnetic", "kind_of_order_is_decided_in_this_method": false}, "notes_on_the_results": {"notes": ["They are fitted to E = −Σ J e·e over pairs of unit vectors, so a positive J favours parallel spins. There are 7 couplings, out to 7.2 Å, which take in those of longer bonds. The fit misses the energies by 0.00 meV per spin, where those energies span 0.14 meV per spin. One of the orders lies 0.06 meV per spin below the calculated order.", "All of one atom's couplings add up to: Gd +0.02 meV.", "Cooled in UppASD, the model ends in a spiral or canted state, 0.06 meV per spin below this order. That gain is 87.4% of the cooled state's energy. In that state the Gd–Gd pairs at 4.97 Å that are parallel in this order have a mean cosine of −1.00, and the Gd–Gd pairs at 5.73 Å that are parallel in this order have a mean cosine of +0.25.", "In a classical Monte Carlo (UppASD) the cooled state orders at 0.17 K, against 0.49 K in mean field. Since that state isn't the collinear order that was calculated, neither of its temperatures is given as a value. In one direction its order has next to no stiffness, since its layers or chains are hardly coupled or since couplings cancel, and a lone layer or chain of such spins never quite orders. So the Monte Carlo's figure is only an estimate: the temperature at which the order spreads across the finite sample that was simulated, or across one of its layers. Whether and where the real crystal orders would depend on its anisotropy and on quantum fluctuations, which are left out.", "The remaining notes are on the crystal's structure and ground state.", "The magnetic order is undecided, since the lowest states are too close to rank with confidence."]}, "run_times": {"this_property": ["r²SCAN single point, 14 runs (spin-polarised): from 19 s (48 atoms, 24 k-points) to 44 s (96 atoms, 12 k-points) on 16 vCPUs, summing to 6.9 min.", "UppASD, classical Heisenberg Monte Carlo temperature scan with the model's ground state (4 spins and 24 couplings per cell, supercells of some thousands of spins): 37 s on 16 vCPUs (Intel Xeon).", "Together these used 2.0 vCPU-hours."]}}